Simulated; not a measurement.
{"formula": "TiRu6Ga5", "space_group": "Cmmm", "property": "relaxed structure and formation energy", "method": {"name": "r²SCAN", "program": "dft", "known_error": "On alloys and other crystals with few anions or none in our tests, it missed measured formation enthalpies by 0.05 eV per atom and volumes by 1.5% on average. Its competing phases and elements may have used any of our builds. Put on one zero, their energies agreed within 0.13 meV per atom in nine of ten, but about one magnetic run in fifty ended in another state."}, "notes": ["A learned potential took the relaxation's first steps, and DFT finished it. No distortion of lower symmetry was looked for, except any that an order of spins or orbitals brings, so the crystal may be unstable against one.", "The hull is built from a list of measured and predicted phases of these elements, in the same method. Most of those were relaxed by a learned potential and then loosely by DFT, which in a few left the potential's cell as it was.", "In our tests the cohesive energies of 22 transition metals missed by 0.4 eV per atom on average, and a compound carries its elements' errors in proportion.", "The states at the Fermi level are averaged over about 0.1 eV.", "A label such as Ru1 counts that element's sites, in the structure's order.", "The formation energy is relative to ω-Ti (lower in r²SCAN than its usual form), hcp Ru and α-Ga.", "Our list of phases has no other structure of this formula, so none was compared."], "values": {"formation_energy_eV_per_atom": -0.473, "energy_above_hull_meV_per_atom": 0, "cohesive_energy_eV_per_atom": 5.19, "band_gap_eV": 0.0, "states_at_fermi_level_per_eV_per_atom": 0.78, "unenhanced_sommerfeld_coefficient_mJ_per_K2_per_mol_of_atoms": 1.83, "density_g_per_cm3": 10.2, "volume_Å3_per_atom": 13.61, "magnetic_order": "none", "dimensions_of_bonding": 3, "is_polar": false, "nearest_neighbours_Å": {"Ru–Ga": 2.56, "Ti–Ru": 2.63}, "neighbours": {"Ti": "8 Ru at 2.63 Å and 6 Ga (4 at 2.96 and 2 at 3.01 Å)", "Ru1": "6 Ga (2 at 2.56 and 4 at 2.58 Å), 2 Ti at 2.63 Å and 6 Ru (1 at 2.92, 4 at 3.04 and 1 at 3.10 Å)", "Ru2": "7 Ga at 2.58 to 2.63 Å, 1 Ti at 2.63 Å and 6 Ru (2 at 2.95, 2 at 3.01 and 2 at 3.04 Å)", "Ga1": "8 Ru (4 at 2.58 and 4 at 2.63 Å), 4 Ga at 3.00 Å and 2 Ti at 3.01 Å", "Ga2": "8 Ru (2 at 2.58, 4 at 2.61 and 2 at 2.62 Å), 2 Ti at 2.96 Å and 4 Ga (2 at 3.01 and 2 at 3.10 Å)", "Ga3": "8 Ru (2 at 2.56, 2 at 2.58 and 4 at 2.61 Å) and 6 Ga (2 at 3.00, 2 at 3.01 and 2 at 3.03 Å)"}, "lowest_mixture_of_other_formulas": [{"formula": "TiRu4Ga3", "space_group": "I4/mmm", "share_of_atoms": 0.667, "formation_energy_eV_per_atom": -0.538, "structure_is_from": "Alexandria"}, {"formula": "RuGa2", "space_group": "Fddd", "share_of_atoms": 0.25, "formation_energy_eV_per_atom": -0.439, "structure_is_from": "the Materials Project"}, {"formula": "Ru", "share_of_atoms": 0.083}], "energy_above_that_mixture_meV_per_atom": -4}, "structure": {"cell": {"a": 4.262, "b": 12.734, "c": 6.018}, "sites": [["Ti", "2a", 0, 0, 0], ["Ru", "4l", 0, 0.5, 0.2573], ["Ru", "8n", 0, 0.1697, 0.2503], ["Ga", "2d", 0, 0, 0.5], ["Ga", "4i", 0, 0.3383, 0], ["Ga", "4j", 0, 0.3345, 0.5]], "relaxed_in": "r²SCAN", "before_relaxation": {"source": "a calculated one from the Alexandria database", "space_group": "Cmmm", "cell": {"a": 4.303, "b": 12.872, "c": 6.069}, "sites": [["Ti", "2a", 0, 0, 0], ["Ru", "4l", 0, 0.5, 0.2572], ["Ru", "8n", 0, 0.1697, 0.2504], ["Ga", "2d", 0, 0, 0.5], ["Ga", "4i", 0, 0.3386, 0], ["Ga", "4j", 0, 0.3344, 0.5]]}}, "notes_on_the_results": {"notes": ["The relaxed crystal is itself among the listed phases, one from Alexandria.", "No lower state came from starting with parallel or opposed spins."]}, "run_times": {"relaxation_and_ground_state": ["The learned potential PET-MAD, first guess at the structure, which DFT may not use (12 atoms): 10 s on 4 vCPUs (AMD EPYC).", "r²SCAN single point, 8 runs (12 atoms): from 8 s (192 k-points, light settings) to 40 s (192 k-points, spin-polarised, light settings) on 4 vCPUs (AMD EPYC), summing to 3.5 min.", "r²SCAN single point, 3 runs (spin-polarised, light settings): from 8 s (12 atoms, 192 k-points) to 24 s (24 atoms, 96 k-points) on 16 vCPUs (AMD EPYC), summing to 49 s.", "r²SCAN relaxation (12 atoms, 216 k-points, 5 steps): 11 s on 16 vCPUs (AMD EPYC).", "r²SCAN single point with band energies (12 atoms, 270 k-points, bands at 220 k-points): 14 s on 16 vCPUs (AMD EPYC).", "Together these used 34 vCPU-minutes."]}}